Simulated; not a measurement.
{"formula": "Cs3NaPu2O9", "space_group": "P-3m1", "property": "relaxed structure and formation energy", "method": {"name": "r²SCAN", "program": "dft", "known_error": "On compounds of Pa to Cm in our tests, with or without rVV10, it missed over 50 measured formation enthalpies by 0.07 to 0.08 eV per atom and 147 volumes by 2.2% on average."}, "notes": ["A learned potential took the relaxation's first steps, and DFT finished it. No distortion of lower symmetry was looked for, except any that an order of spins or orbitals brings, so the crystal may be unstable against one.", "The values with spin–orbit coupling rest on a further run, with no atom moved and the spins started along c. All the others leave it out. With Pa to Cm we haven't tested the coupling's effect on the formation energy against measurement, and it can differ much between functionals and between programs.", "The hull is built from a list of measured and predicted phases of these elements, in the same method. Most of those were relaxed by a learned potential and then loosely by DFT, which in a few left the potential's cell as it was.", "In our tests the cohesive energies of Th to Cm missed by up to 1 eV per atom.", "The density takes Pu's mass number as 244.", "A label such as Cs1 counts that element's sites, in the structure's order.", "The formation energy is relative to bcc Cs, bcc Na, distorted δ-Pu (not its usual form, antiferromagnetic in r²SCAN, unlike the real metal) and O₂ molecules.", "Our list of phases has no other structure of this formula, so none was compared.", "A partly filled 5f shell has several states in r²SCAN, and a calculation can end in one that is up to 0.1 eV per atom above the lowest, with another gap and another ranking of the magnetic orders.", "The moments on plutonium are the spins alone, without the orbital moment, which opposes the spin and is usually as large or larger. The real moments on plutonium, and their order, may be quite different, or they may vanish.", "Plutonium has no stable isotope, so this crystal is radioactive.", "With spin–orbit coupling a gap in r²SCAN is usually too narrow, so it needn't be nearer the real one than the gap without.", "r²SCAN can choose the wrong magnetic order, or give one to a crystal that really has none."], "structure": {"cell": {"a": 6.249, "c": 7.742}, "sites": [["Cs", "1a", 0, 0, 0], ["Cs", "2d", "1/3", "2/3", 0.3504], ["Na", "1b", 0, 0, 0.5], ["Pu", "2d", "1/3", "2/3", 0.8487], ["O", "3e", 0.5, 0, 0], ["O", "6i", 0.1895, 0.8105, 0.7044]], "relaxed_in": "r²SCAN", "before_relaxation": {"source": "a calculated one from the Alexandria database", "space_group": "P-3m1", "cell": {"a": 6.326, "c": 7.839}, "sites": [["Cs", "1a", 0, 0, 0], ["Cs", "2d", "1/3", "2/3", 0.3508], ["Na", "1b", 0, 0, 0.5], ["Pu", "2d", "1/3", "2/3", 0.85], ["O", "3e", 0.5, 0, 0], ["O", "6i", 0.1896, 0.8104, 0.7053]]}}, "values": {"formation_energy_eV_per_atom": -2.252, "energy_above_hull_meV_per_atom": 53, "cohesive_energy_eV_per_atom": 4.6, "band_gap_eV": 1.62, "gap_is_direct": true, "least_direct_gap_eV": 1.62, "density_g_per_cm3": 6.68, "volume_Å3_per_atom": 17.45, "magnetic_order": "antiferromagnetic", "kind_of_order_is_decided_in_this_method": true, "net_moment_μB_per_formula_unit": 0.0, "formation_energy_with_spin_orbit_eV_per_atom": -2.326, "band_gap_with_spin_orbit_eV": 1.15, "dimensions_of_bonding": 3, "is_polar": false, "nearest_neighbours_Å": {"Pu–O": 1.92, "Na–O": 2.59, "Cs–O": 3.07}, "neighbours": {"Cs1": "12 O (6 at 3.07 and 6 at 3.12 Å) [CsO₁₂ cuboctahedron]", "Cs2": "12 O (3 at 3.15, 6 at 3.16 and 3 at 3.26 Å) [distorted CsO₁₂ cuboctahedron]", "Na": "6 O at 2.59 Å [NaO₆ octahedron, angles 87 to 93°]", "Pu": "6 O (3 at 1.92 and 3 at 2.15 Å) [PuO₆ octahedron, uneven bonds]", "O1": "2 Pu at 2.15 Å (180° apart) and 4 Cs (2 at 3.12 and 2 at 3.26 Å)", "O2": "1 Pu at 1.92 Å, 1 Na at 2.59 Å and 4 Cs (1 at 3.07, 1 at 3.15 and 2 at 3.16 Å)"}, "shortest_distances_of_other_pairs_Å": {"Cs–Na": 3.79, "Cs–Pu": 3.79}, "lowest_mixture_of_other_formulas": [{"formula": "Cs2PuO4", "space_group": "I4/mmm", "share_of_atoms": 0.42, "formation_energy_eV_per_atom": -2.454, "structure_is_from": "the Materials Project"}, {"formula": "CsPuO4", "space_group": "P2_1/c", "share_of_atoms": 0.36, "formation_energy_eV_per_atom": -2.418, "structure_is_by_analogy": true}, {"formula": "Na5PuO6", "space_group": "C2/m", "share_of_atoms": 0.16, "formation_energy_eV_per_atom": -2.166, "structure_is_by_analogy": true}, {"formula": "CsO2", "space_group": "C2/c", "share_of_atoms": 0.06, "formation_energy_eV_per_atom": -0.957, "structure_is_from": "our own calculations"}], "energy_above_that_mixture_meV_per_atom": 53}, "notes_on_the_results": {"notes": ["Through its 6 O, Na shares corners with 6 Pu. Through its 6 O, Pu shares corners with 3 Na and 3 Pu (Pu–O–Pu 180°). That count leaves out Cs.", "The band gap is direct, at A. r²SCAN puts the filled 5f levels of plutonium too high and the empty ones too low, so the real gap may be much wider than r²SCAN's, as it was by 1.5 to 2 eV in our tests of three dioxides."]}, "run_times": {"relaxation_and_ground_state": ["The learned potential PET-OMat, first guess at the structure, which DFT may not use (15 atoms): 12 s on 4 vCPUs (AMD EPYC).", "r²SCAN single point, 7 runs (15 atoms): from 8 s (36 k-points, light settings) to 99 s (144 k-points, spin-polarised) on 4 vCPUs (Intel Xeon), summing to 4.9 min.", "r²SCAN single point, 14 runs (spin-polarised): from 13 s to 65 s (both of those: 30 atoms, 32 k-points, light settings) on 16 vCPUs, summing to 7.3 min.", "r²SCAN relaxation (15 atoms, 36 k-points, spin-polarised, 5 steps): 38 s on 16 vCPUs (Intel Xeon).", "r²SCAN single point with band energies, 2 runs (15 atoms, 144 k-points, spin-polarised): 19 s (bands at 38 k-points) and 27 s (bands at 7 k-points) on 16 vCPUs.", "r²SCAN single point with band energies (15 atoms, 36 k-points, bands at 8 k-points, spin-polarised): 50 s on 4 vCPUs (Intel Xeon).", "r²SCAN+SOC single point with band energies, 2 runs (15 atoms, 36 k-points): 48 s (bands at 8 k-points) and 2.5 min (with a search for the band edges over many further k-points) on 16 vCPUs (Intel Xeon).", "Together these used 3.6 vCPU-hours."]}}